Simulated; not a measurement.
{"formula": "Ge3Sb2O9", "space_group": "P6_3/m", "property": "point defect", "of": {"defect": "Cl on O's site", "site": ["O", "12i", 0.0976, 0.433, 0.0985]}, "method": {"name": "HSE06 supercell at one k-point, with the atoms held where r²SCAN+rVV10 left them after a search in PBEsol, and corrected for its size", "program": "VASP 6.6.1, with our DFT code for the band gap and the permittivities, and pydefect 0.10.1 for the correction"}, "notes": ["Charges from +1 to −1 were calculated, in a supercell of 84 atoms whose images lie 9.5 Å apart. There, at one mean-value k-point, away from Γ, VASP relaxed 13 defect structures with PBEsol, and then, with r²SCAN+rVV10, the best at each charge that the defect held. A relaxation stops, often at its first step in the second functional, once it is predicted to gain under 4 meV more in the first or 8 meV in the second, and that gain is counted. One that runs out of steps may have up to 50 meV left. The size correction (after Kumagai and Oba) uses a static permittivity of 6.8 to 9.0 by axis. Of two sites it is on the one that is lowest at a charge of +1, by 0.09 eV in PBEsol. Its other charges were started only there, and on another site its levels may differ.", "The remaining notes are on the crystal's structure and ground state.", "The gap in r²SCAN+rVV10 is typically 20 to 30% too narrow, by our tests."], "caution": "Some of these results are doubtful; see the notes after them.", "structure": {"cell": {"a": 7.061, "c": 9.54}, "sites": [["Ge", "6h", 0.0815, 0.29, 0.25], ["Sb", "4f", "1/3", "2/3", 0.5184], ["O", "6h", 0.2649, 0.1917, 0.25], ["O", "12i", 0.0976, 0.433, 0.0985]], "relaxed_in": "r²SCAN+rVV10", "starting_structure": "a measured one from the Crystallography Open Database"}, "values": {"host_band_gap_eV": 4.47, "stable_charges": [1, -1], "transition_levels": [{"charges": "+1/-1", "above_valence_band_eV": 2.44, "below_conduction_band_eV": 2.04}]}, "ground_state": {"method": "r²SCAN+rVV10", "program": "our DFT code", "energy_above_hull_meV_per_atom": 54, "magnetic_order": "none"}, "notes_on_the_results": {"notes": ["VASP then ran HSE06 on three of the defect's structures and on the perfect cell, with the atoms held. Those are the states that were stable in r²SCAN or might become so, and the hybrid hasn't tested any other charge. The valence-band top is the perfect cell's highest level, moved by r²SCAN's step from its k-point to the true top, and the gap of 4.5 eV is HSE06's by our DFT code. These values leave out spin–orbit coupling, which narrows the ground state's gap by 0.02 eV.", "As the Fermi level rises through the gap, the defect's charge goes from +1 to −1. (+1/−1) lies 2.44 eV above the valence-band top and 2.04 eV below the conduction-band bottom. It takes more than one electron at once (negative U), and there the charge 0 lies 0.94 eV higher.", "Counting from the valence-band top, the study from r²SCAN+rVV10's energies, in the same gap, has (+1/−1) at 2.27 eV.", "At a charge of +1, it has 1 Ge at 2.15 Å, where O had 1 Ge at 1.73 Å and 1 Sb at 2.00 Å (of which 1 Sb is now 2.90 Å away), and lies 0.7 Å off the site, and one Sb atom has moved 0.8 Å away from the defect's site. At a charge of −1, it has 5 Ge at 2.69 to 3.08 Å and 9 O at 2.93 to 3.22 Å, where O had 1 Ge at 1.73 Å, 1 Sb at 2.00 Å and 1 O at 2.74 Å (of which 1 Sb is now 3.57 Å away), and lies 2.7 Å off the site.", "At a charge of +1 and −1 at least one starting structure didn't settle, or rearranged the whole cell, and is left out.", "At a charge of −1 it has moved so far that it is really an interstitial beside a vacancy. Only the nearest neighbours are listed, so longer bonds may be left out.", "HSE06 often makes so wide a gap too narrow, by a few tenths of an eV or, in the widest, by over 2 eV, so levels may lie further from one edge or both than is given, and one just inside the true gap may be missed."], "on_the_method": {"known_error": "Twenty donors' levels were 0.13 eV from measured ones on average, but the eight deeper than 0.1 eV were 0.3 off and the worst 1.2."}}, "run_times": {"this_property": ["Our DFT code, r²SCAN single point (28 atoms, 48 k-points): 13 s on 4 vCPUs (AMD EPYC).", "Our DFT code, r²SCAN single point (28 atoms, 108 k-points): 10 s on 16 vCPUs (AMD EPYC).", "Our DFT code, r²SCAN single point with band energies, 3 runs (28 atoms, 48 k-points): from 8 s (bands at 14 k-points) to 14 s (bands at 39 k-points) on 16 vCPUs (AMD EPYC), summing to 31 s.", "Our DFT code, HSE06 single point with band energies (28 atoms, 18 k-points, bands at 1 k-point): 85 s on 16 vCPUs (Intel Xeon).", "Our DFT code, r²SCAN single point with band energies (28 atoms, 48 k-points, bands at 4 k-points): 11 s on 4 vCPUs (AMD EPYC).", "Our DFT code, r²SCAN DFPT Γ-point phonons, permittivity and Born charges with their ground state (28 atoms, 48 k-points, further k-points of its own for the field's response): 7 s on one H100 GPU.", "pydefect, finite-size charge corrections, 14 runs: 2 to 3 s each on 4 vCPUs, summing to 35 s.", "Its runs, timed or not, include those on the perfect crystal, and the semilocal search for the defect's structures."]}}